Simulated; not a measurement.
{"material": "Zr₂Si on GaN(0001)", "family": "contacts to nitride semiconductors", "design": {"semiconductor": "GaN", "face": "(0001)", "contact": "Zr2Si"}, "name": "Zr₂Si on GaN(0001)", "semiconductor": "GaN", "semiconductor_face": "(0001)", "contact": "Zr2Si", "contact_structure": "relaxed from COD 2310931", "contact_space_group": "I4/mcm", "spin": "none, so any magnetic order is left out", "terminating_element": null, "segregated_element": null, "method": "Periodic cells of alternating semiconductor and contact, each with two interfaces and its own orientation of the contact, which takes the strain. The learned potential PET-MAD chose each cell's endings and arrangement. Our DFT code then relaxed all but the semiconductor's middle in r²SCAN (PAW, 480 eV). A barrier joins r²SCAN's Fermi level to the bulk's HSE06 band edges through the electrostatic potential in that middle, with spin–orbit coupling in the valence edge. It is the named face's, and the interface energy is the mean of that face's and the opposite one's. The interface energy is against the bulk semiconductor and the strained contact, whose strain energy is the learned potential's, at the chemical potentials given, which are in the middle of any range that is left free, and against the pure element for any added atoms. That with no reservoir has each cell at the potentials that favour it least, of those that the two crystals allow. A relaxation has settled once its forces are under 0.12 eV/Å and the next step promises under 0.03 eV, or once they are under 0.35 eV/Å and two steps have gained under 0.03 eV.", "check_against_measurements": {"summary": "This method failed its comparison with measurements on such contacts. Against published electron barriers of 13 contacts on GaN and AlN, it was 1.16 eV off (root mean square), though studies of n-type and p-type layers differ by more than that among themselves. Within one study, the difference between two contacts was 1.00 eV off, which is worse than the 0.42 eV of predicting none. AlGaN₂, BN, most compounds and interface energies are unchecked. That comparison came before the search was made to favour stoichiometric faces, and a rerun of most of its cases was still worse than predicting none. The calculated gaps of GaN and AlN are 3.15 and 5.61 eV, against a measured 3.43 (Liu et al., MRS Proceedings) and 6.02 (Physical Review B 82, 075208, 2010). So these values are this method's, and aren't known to be a real contact's.", "properties": {}}, "notes": ["on this polar face the barrier is rough, as the potential's slope in the semiconductor's middle is followed in a straight line to the face", "every interface is clean and at 0 K; the search lets the outer 3 to 4 Å of each crystal mix, which for a reactive metal can take up most or all of the contact, as that may be only 11 Å thick", "the search is short and can miss the lowest arrangement, and the barriers have no image lowering or band bending", "the k-mesh is shifted to leave out the zone's centre, so states at a band's very edge aren't sampled; a negative barrier means that the Fermi level lies in the band, and its size is rough", "VASP supplied the band edges' small steps from the k-mesh to the true extrema, and the spin–orbit shift", "in choosing the cells, any more or less N than a stoichiometric face has was priced at whichever end of the semiconductor's range of chemical potentials favours it least", "the search could add or remove outer atoms, so the element that meets the contact needn't be the one that usually ends this face"], "caution": "Some of these results are doubtful; see the notes after them.", "electron_barrier_eV": 0.29, "hole_barrier_eV": 2.87, "hse06_band_gap_eV": 3.15, "interface_energy_J_per_m2": -0.63, "interface_energy_with_no_reservoir_J_per_m2": 0.73, "values_are": "means over the cells", "cells_without_a_result": 0, "barrier_standard_error_eV": 0.43, "barrier_standard_error_is": "from these cells' scatter", "chemical_potentials_against_the_elements_eV": {"Ga": -0.65, "N": -0.65, "Zr": -0.63, "Si": -1.25}, "cells": [{"contact_face": "(100)", "contact_strains_percent": [4.3, -3.8], "area_angstrom2": 35.2, "formula": "Ga31N35Si6Zr16", "electron_barrier_eV": 0.72, "hole_barrier_eV": 2.43, "interface_energy_J_per_m2": -0.7, "rough_electron_barrier_at_the_opposite_face_eV": 1.03, "k_mesh": [6, 4, 1], "largest_force_eV_per_angstrom": 0.086, "relaxation_settled": true, "thickest_mixed_layer_angstrom": 2.1, "contact_atoms": 22, "contact_atoms_over_3.6_angstrom_from_the_semiconductors": 9, "structure_from_the_learned_potential": {"lattice_angstrom": [[0.0, 5.523, 0.0], [-6.377, 0.0, 0.0], [-1.581, -2.688, 33.449]], "species": ["Si", "Si", "Zr", "Zr", "N", "Zr", "N", "N", "Zr", "Ga", "Ga", "Ga", "N", "N", "N", "N", "Ga", "Ga", "Ga", "Ga", "N", "N", "N", "N", "Ga", "Ga", "Ga", "Ga", "N", "N", "N", "N", "Ga", "Ga", "Ga", "Ga", "N", "N", "N", "N", "Ga", "Ga", "Ga", "Ga", "N", "N", "N", "N", "Ga", "Ga", "Ga", "Ga", "N", "N", "N", "N", "Ga", "Ga", "Ga", "Ga", "N", "N", "Ga", "Ga", "N", "N", "Ga", "Ga", "N", "N", "N", "N", "Zr", "Zr", "Zr", "Zr", "Si", "Si", "Zr", "Zr", "Zr", "Zr", "Si", "Si", "Zr", "Zr", "Zr", "Zr"], "cartesian_positions_angstrom": [[-2.47, 0.225, -14.053], [-2.356, 3.248, -14.0], [-4.34, 1.763, -12.812], [-0.174, 4.669, -12.776], [-0.021, 1.251, -12.775], [-3.316, 4.507, -11.803], [-5.112, 3.423, -11.386], [-4.437, 0.703, -10.844], [0.019, 1.858, -10.592], [-2.832, 1.645, -10.067], [-1.417, 4.729, -9.94], [-5.319, 4.747, -9.883], [-6.364, 1.842, -8.248], [-3.175, 1.827, -8.131], [-4.796, 4.599, -8.06], [-1.588, 4.607, -7.997], [-4.782, 2.732, -7.5], [-1.566, 2.743, -7.475], [-3.195, 5.519, -7.442], [-0.014, 0.058, -7.401], [-3.196, -0.001, -5.503], [-4.78, 2.756, -5.542], [0.002, 0.016, -5.483], [-1.587, 2.751, -5.523], [-4.783, 4.595, -4.865], [0.007, 1.854, -4.854], [-1.597, 4.598, -4.868], [-3.186, 1.842, -4.868], [-4.783, 4.602, -2.917], [0.0, 1.841, -2.917], [-1.594, 4.602, -2.917], [-3.188, 1.841, -2.917], [-3.188, 0.0, -2.277], [-4.783, 2.761, -2.277], [0.0, 0.0, -2.277], [-1.594, 2.761, -2.277], [-3.188, 0.0, -0.32], [-4.783, 2.761, -0.32], [0.0, 0.0, -0.32], [-1.594, 2.761, -0.32], [-4.783, 4.602, 0.32], [0.0, 1.841, 0.32], [-1.594, 4.602, 0.32], [-3.188, 1.841, 0.32], [-4.783, 4.602, 2.277], [0.0, 1.841, 2.277], [-1.594, 4.602, 2.277], [-3.188, 1.841, 2.277], [-3.188, 0.0, 2.917], [-4.783, 2.761, 2.917], [0.0, 0.0, 2.917], [-1.594, 2.761, 2.917], [-3.193, 0.0, 4.901], [-4.78, 2.763, 4.901], [-0.002, 0.001, 4.869], [-1.596, 2.761, 4.869], [-4.8, 4.611, 5.512], [-0.012, 1.835, 5.486], [-1.584, 4.595, 5.486], [-3.173, 1.848, 5.512], [-0.026, 1.827, 7.436], [-1.573, 4.588, 7.436], [-4.812, 2.723, 8.004], [-3.165, 5.484, 8.003], [-3.147, 1.851, 7.516], [-4.83, 4.612, 7.516], [-0.07, 0.042, 8.156], [-1.529, 2.803, 8.156], [-4.869, 2.602, 9.926], [-3.106, 5.361, 9.926], [-1.408, 2.864, 10.139], [-0.19, 0.102, 10.139], [-4.875, 4.553, 10.655], [-3.101, 1.791, 10.649], [-1.696, 4.596, 11.376], [-6.279, 1.835, 11.381], [-4.03, 0.471, 12.902], [-3.942, 3.213, 12.902], [-1.781, 1.758, 13.93], [-6.184, 4.514, 13.909], [-4.997, 1.792, 15.114], [-2.996, 4.554, 15.099], [-0.794, 0.342, 16.166], [-0.792, 3.219, 16.169], [-4.954, 4.562, 17.287], [-2.94, 1.8, 17.246], [-1.791, 4.515, 18.526], [-6.168, 1.749, 18.337]]}, "structure_relaxed_in_r2scan": {"lattice_angstrom": [[0.0, 5.523, 0.0], [-6.377, 0.0, 0.0], [-1.581, -2.724, 33.443]], "species": ["Si", "Si", "Zr", "Zr", "N", "Zr", "N", "N", "Zr", "Ga", "Ga", "Ga", "N", "N", "N", "N", "Ga", "Ga", "Ga", "Ga", "N", "N", "N", "N", "Ga", "Ga", "Ga", "Ga", "N", "N", "N", "N", "Ga", "Ga", "Ga", "Ga", "N", "N", "N", "N", "Ga", "Ga", "Ga", "Ga", "N", "N", "N", "N", "Ga", "Ga", "Ga", "Ga", "N", "N", "N", "N", "Ga", "Ga", "Ga", "Ga", "N", "N", "Ga", "Ga", "N", "N", "Ga", "Ga", "N", "N", "N", "N", "Zr", "Zr", "Zr", "Zr", "Si", "Si", "Zr", "Zr", "Zr", "Zr", "Si", "Si", "Zr", "Zr", "Zr", "Zr"], "cartesian_positions_angstrom": [[-2.472, 0.257, -14.023], [-2.359, 3.278, -13.973], [-4.349, 1.796, -12.768], [-0.218, 4.684, -12.731], [-0.007, 1.253, -12.713], [-3.313, 4.527, -11.732], [-5.127, 3.467, -11.383], [-4.411, 0.73, -10.829], [0.002, 1.917, -10.631], [-2.816, 1.614, -10.078], [-1.42, 4.765, -9.917], [-5.368, 4.817, -9.886], [-6.364, 1.831, -8.238], [-3.163, 1.816, -8.125], [-4.803, 4.6, -8.064], [-1.587, 4.6, -7.978], [-4.781, 2.727, -7.53], [-1.563, 2.732, -7.488], [-3.201, 5.512, -7.454], [-0.012, 0.05, -7.398], [-3.197, -0.004, -5.497], [-4.78, 2.754, -5.542], [0.002, 0.011, -5.467], [-1.586, 2.749, -5.514], [-4.782, 4.59, -4.875], [0.008, 1.853, -4.863], [-1.6, 4.595, -4.878], [-3.188, 1.84, -4.881], [-4.783, 4.602, -2.917], [0.0, 1.841, -2.917], [-1.594, 4.602, -2.917], [-3.188, 1.841, -2.917], [-3.188, 0.0, -2.277], [-4.783, 2.761, -2.277], [0.0, 0.0, -2.277], [-1.594, 2.761, -2.277], [-3.188, 0.0, -0.32], [-4.783, 2.761, -0.32], [0.0, 0.0, -0.32], [-1.594, 2.761, -0.32], [-4.783, 4.602, 0.32], [0.0, 1.841, 0.32], [-1.594, 4.602, 0.32], [-3.188, 1.841, 0.32], [-4.783, 4.602, 2.277], [0.0, 1.841, 2.277], [-1.594, 4.602, 2.277], [-3.188, 1.841, 2.277], [-3.188, 0.0, 2.917], [-4.783, 2.761, 2.917], [0.0, 0.0, 2.917], [-1.594, 2.761, 2.917], [-3.194, 0.003, 4.884], [-4.778, 2.764, 4.884], [-0.001, 0.0, 4.857], [-1.594, 2.762, 4.857], [-4.8, 4.611, 5.525], [-0.009, 1.836, 5.494], [-1.586, 4.598, 5.495], [-3.172, 1.85, 5.524], [-0.021, 1.833, 7.427], [-1.575, 4.594, 7.427], [-4.808, 2.721, 8.032], [-3.165, 5.483, 8.032], [-3.144, 1.851, 7.498], [-4.828, 4.612, 7.499], [-0.073, 0.048, 8.175], [-1.523, 2.808, 8.175], [-4.852, 2.607, 9.94], [-3.121, 5.369, 9.942], [-1.404, 2.868, 10.13], [-0.192, 0.105, 10.131], [-4.892, 4.562, 10.647], [-3.081, 1.802, 10.65], [-1.701, 4.614, 11.411], [-6.273, 1.853, 11.417], [-4.033, 0.464, 12.921], [-3.943, 3.216, 12.917], [-1.753, 1.742, 13.9], [-6.215, 4.5, 13.888], [-4.986, 1.798, 15.152], [-3.002, 4.562, 15.145], [-0.786, 0.352, 16.172], [-0.806, 3.222, 16.182], [-4.957, 4.55, 17.269], [-2.963, 1.807, 17.23], [-1.779, 4.528, 18.567], [-6.189, 1.749, 18.359]]}}, {"contact_face": "(110)", "contact_strains_percent": [4.3, 2.0], "area_angstrom2": 26.4, "formula": "Ga23N27Si6Zr16", "electron_barrier_eV": -0.15, "hole_barrier_eV": 3.3, "interface_energy_J_per_m2": -0.57, "rough_electron_barrier_at_the_opposite_face_eV": 0.93, "depth_of_the_deepest_atom_whose_bonding_differs_from_the_bulks_angstrom": 5.2, "k_mesh": [6, 6, 1], "largest_force_eV_per_angstrom": 0.074, "relaxation_settled": true, "thickest_mixed_layer_angstrom": 2.1, "contact_atoms": 22, "contact_atoms_over_3.6_angstrom_from_the_semiconductors": 11, "structure_from_the_learned_potential": {"lattice_angstrom": [[0.0, 5.523, 0.0], [-4.783, -2.761, 0.0], [-0.581, -1.875, 39.141]], "species": ["Zr", "Si", "Si", "Zr", "Zr", "Zr", "N", "N", "N", "Zr", "Ga", "Ga", "N", "N", "N", "Ga", "Ga", "Ga", "N", "N", "N", "Ga", "Ga", "Ga", "N", "N", "N", "Ga", "Ga", "Ga", "N", "N", "N", "Ga", "Ga", "Ga", "N", "N", "N", "Ga", "Ga", "Ga", "N", "N", "N", "Ga", "Ga", "Ga", "Ga", "Ga", "N", "N", "N", "Ga", "Zr", "N", "N", "N", "Zr", "Zr", "Zr", "Si", "Si", "Zr", "Zr", "Zr", "Zr", "Si", "Si", "Zr", "Zr", "Zr"], "cartesian_positions_angstrom": [[-4.113, 1.306, -16.042], [-4.103, -1.453, -15.206], [-1.714, -0.072, -15.206], [-1.7, 2.695, -14.156], [-0.07, 5.427, -12.906], [-3.301, -0.019, -12.902], [-2.888, 2.012, -12.518], [-0.21, 0.072, -10.738], [-3.226, -0.222, -10.74], [-3.141, 1.868, -10.35], [-1.572, 4.385, -10.029], [-0.167, 1.958, -10.028], [-3.176, 1.847, -8.154], [-4.785, -0.916, -8.089], [-1.59, 4.598, -8.088], [-3.183, 0.011, -7.468], [-4.77, 2.759, -7.467], [-1.602, 2.757, -7.423], [-3.187, 0.002, -5.518], [0.003, -0.001, -5.518], [-1.595, 2.76, -5.494], [0.006, 1.839, -4.867], [-1.593, -0.915, -4.867], [-3.191, 1.839, -4.864], [0.0, 1.841, -2.917], [-1.594, -0.92, -2.917], [-3.188, 1.841, -2.917], [-3.188, 0.0, -2.277], [0.0, 0.0, -2.277], [-1.594, 2.761, -2.277], [-3.188, 0.0, -0.32], [0.0, 0.0, -0.32], [-1.594, 2.761, -0.32], [0.0, 1.841, 0.32], [-1.594, -0.92, 0.32], [-3.188, 1.841, 0.32], [0.0, 1.841, 2.277], [-1.594, -0.92, 2.277], [-3.188, 1.841, 2.277], [-3.188, 0.0, 2.917], [0.0, 0.0, 2.917], [-1.594, 2.761, 2.917], [-3.156, 0.001, 4.878], [-0.004, -0.0, 4.895], [-1.634, 2.761, 4.88], [-0.005, 1.852, 5.548], [-1.558, -0.933, 5.525], [-3.232, 1.828, 5.524], [-3.406, -0.389, 7.692], [-1.403, 2.377, 7.704], [-1.578, 4.378, 7.606], [-3.22, 1.618, 7.602], [-0.015, 1.529, 8.879], [-0.004, 5.1, 8.68], [-4.763, -0.347, 10.717], [-4.757, 1.766, 10.669], [-3.303, -1.147, 11.858], [-1.38, 1.618, 11.955], [-3.247, 2.31, 12.303], [-1.459, -0.452, 12.342], [-4.7, -0.593, 13.798], [-4.701, 2.178, 14.678], [-2.254, 3.589, 14.755], [-2.318, 0.806, 15.528], [-0.646, 3.509, 17.012], [-3.933, -1.879, 16.999], [-2.292, 0.814, 18.501], [-2.295, 3.576, 19.317], [-4.681, 2.199, 19.32], [-4.684, -0.564, 20.143], [-3.049, 2.132, 21.63], [-1.531, -0.497, 21.63]]}, "structure_relaxed_in_r2scan": {"lattice_angstrom": [[0.0, 5.523, 0.0], [-4.783, -2.761, 0.0], [-0.575, -1.856, 39.077]], "species": ["Zr", "Si", "Si", "Zr", "Zr", "Zr", "N", "N", "N", "Zr", "Ga", "Ga", "N", "N", "N", "Ga", "Ga", "Ga", "N", "N", "N", "Ga", "Ga", "Ga", "N", "N", "N", "Ga", "Ga", "Ga", "N", "N", "N", "Ga", "Ga", "Ga", "N", "N", "N", "Ga", "Ga", "Ga", "N", "N", "N", "Ga", "Ga", "Ga", "Ga", "Ga", "N", "N", "N", "Ga", "Zr", "N", "N", "N", "Zr", "Zr", "Zr", "Si", "Si", "Zr", "Zr", "Zr", "Zr", "Si", "Si", "Zr", "Zr", "Zr"], "cartesian_positions_angstrom": [[-4.134, 1.297, -16.02], [-4.108, -1.452, -15.191], [-1.718, -0.076, -15.188], [-1.668, 2.717, -14.086], [-0.132, 5.46, -12.877], [-3.31, -0.077, -12.88], [-2.936, 1.988, -12.535], [-0.193, 0.062, -10.701], [-3.233, -0.196, -10.702], [-3.133, 1.874, -10.398], [-1.592, 4.398, -10.033], [-0.176, 1.946, -10.032], [-3.173, 1.851, -8.156], [-4.788, -0.917, -8.074], [-1.594, 4.596, -8.075], [-3.185, 0.016, -7.48], [-4.768, 2.757, -7.48], [-1.605, 2.756, -7.433], [-3.188, 0.004, -5.514], [0.004, -0.002, -5.514], [-1.597, 2.76, -5.488], [0.004, 1.839, -4.877], [-1.594, -0.915, -4.877], [-3.192, 1.839, -4.87], [0.0, 1.841, -2.917], [-1.594, -0.92, -2.917], [-3.188, 1.841, -2.917], [-3.188, 0.0, -2.277], [0.0, 0.0, -2.277], [-1.594, 2.761, -2.277], [-3.188, 0.0, -0.32], [0.0, 0.0, -0.32], [-1.594, 2.761, -0.32], [0.0, 1.841, 0.32], [-1.594, -0.92, 0.32], [-3.188, 1.841, 0.32], [0.0, 1.841, 2.277], [-1.594, -0.92, 2.277], [-3.188, 1.841, 2.277], [-3.188, 0.0, 2.917], [0.0, 0.0, 2.917], [-1.594, 2.761, 2.917], [-3.15, -0.005, 4.868], [-0.0, -0.006, 4.896], [-1.63, 2.754, 4.873], [0.003, 1.848, 5.557], [-1.558, -0.944, 5.534], [-3.226, 1.816, 5.533], [-3.385, -0.394, 7.726], [-1.428, 2.374, 7.745], [-1.583, 4.352, 7.596], [-3.216, 1.59, 7.592], [-0.016, 1.546, 8.859], [-0.008, 5.103, 8.719], [-4.775, -0.303, 10.737], [-4.765, 1.793, 10.641], [-3.321, -1.107, 11.873], [-1.389, 1.626, 11.951], [-3.244, 2.317, 12.343], [-1.466, -0.448, 12.361], [-4.695, -0.574, 13.798], [-4.709, 2.204, 14.707], [-2.249, 3.609, 14.748], [-2.32, 0.828, 15.549], [-0.641, 3.544, 17.006], [-3.929, -1.845, 16.998], [-2.286, 0.847, 18.481], [-2.295, 3.607, 19.3], [-4.678, 2.232, 19.301], [-4.678, -0.531, 20.136], [-3.043, 2.149, 21.595], [-1.528, -0.473, 21.593]]}}], "notes_on_the_results": {"notes": ["in cell 2 one or more of the contact's atoms have at least four N neighbours, as in their nitride, which the mixed layer's thickness can miss; the barrier is that of this reacted interface", "in cells 1 and 2 the two interfaces together hold much more N than the semiconductor's formula gives, as the search could add and remove atoms; a real contact with less N to draw on could have another barrier", "at electron barriers under 0.29 eV the Fermi level is inside r²SCAN's own conduction band, whose electrons may hold the barrier up", "in all of its cells the two crystals have mixed, so the interface isn't abrupt: the barrier there is that of the mixed layer found, and not of the contact's own crystal and face, and the interface energy includes the heat of that reaction, as far as this thin cell and short search let it go", "the search could add or remove atoms at the chemical potentials given, as if from a reservoir, and the interface energy includes what that gained; had the two crystals been their only source, with pure elements left over, the same cells would give 0.73 J/m², or less if those elements reacted in turn"]}, "run_times": ["structure search with the learned potential PET-MAD, 3 runs (72 to 131 atoms): 402 to 658 s each on 16 vCPUs (AMD EPYC, Intel Xeon).", "r²SCAN relaxation in our DFT code, 2 runs (72 to 88 atoms): 101 to 163 s each on 16 vCPUs (AMD EPYC, Intel Xeon).", "r²SCAN single point in our DFT code (88 atoms): 344 s on 16 vCPUs (AMD EPYC).", "r²SCAN single point in our DFT code (72 atoms): 55 s on 16 vCPUs (AMD EPYC)."]}